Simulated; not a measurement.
{"formula": "K3SbSeS3", "space_group": "R3c", "property": "Bader charges", "method": {"name": "r²SCAN+rVV10, with Bader's analysis of the density", "program": "our DFT code", "known_error": "In our tests on over 100 crystals, our DFT code's and VASP's mean charges of an element differed by 0.01 e in the median, and by about 0.3 e at most, in perchlorates, where our DFT code's match a calculation with all the electrons."}, "notes": ["A Bader charge is not an oxidation state: in a salt it's usually smaller, and in an alloy it also counts how the atoms share the space.", "Our own script averages the atoms' charges, and gives any maximum of the density on a bond between two like atoms of a non-metal or metalloid to those atoms.", "The values leave out spin–orbit coupling.", "The remaining notes are on the crystal's structure and ground state.", "The gap in r²SCAN+rVV10 is typically 20 to 30% too narrow, by our tests."], "values": {"mean_charges_e": {"K": 0.82, "Sb": 1.52, "Se": -0.9, "S": -1.02}, "mean_basin_volumes_Å3": {"K": 21.7, "Sb": 19.5, "Se": 40.1, "S": 36.3}}, "structure": {"cell": {"a": 11.052, "c": 13.24}, "sites": [["K", "18b", 0.0091, 0.4648, 0], ["Sb", "6a", 0, 0, 0.0052], ["Se", "6a", 0, 0, 0.1933], ["S", "18b", 0.1944, 0.4366, 0.6122]], "relaxed_in": "r²SCAN+rVV10", "starting_structure": "a calculated one, made by putting other elements into a structure from the Materials Project or the Crystallography Open Database and relaxing it with the learned potential PET-OMat"}, "ground_state": {"method": "r²SCAN+rVV10", "program": "our DFT code", "energy_above_hull_meV_per_atom": 0, "magnetic_order": "none"}, "run_times": {"this_property": ["Our DFT code, r²SCAN+rVV10 single point with Bader charges (16 atoms, 108 k-points): 11 s on 16 vCPUs (AMD EPYC)."]}}